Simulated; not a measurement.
{"formula": "Ga2GeSe6", "space_group": "C2/c", "property": "effective masses", "method": {"name": "r²SCAN+rVV10 without spin–orbit coupling or phonons, as the bare bands' conductivity masses, averaged over each edge's carriers at 300 K", "program": "The DFT code and BoltzTraP2 26.3.1", "known_error": "In our tests against HSE06 with spin–orbit coupling, r²SCAN's mean masses were 8% off for the electrons of 12 semiconductors and 13% off for the holes of nine, which were mostly too light."}, "notes": ["A carrier's mass is the harmonic mean over directions.", "The distance to the next band is the least at one k-point, among the states within 0.1 eV of the edge.", "Coordinates of k are in the reciprocal axes of the conventional cell.", "The remaining notes are on the crystal's structure and ground state.", "The gap in r²SCAN+rVV10 is typically 20 to 30% too narrow, by our tests."], "caution": "Some of these results are doubtful; see the notes after them.", "values": {"electron_mass_mₑ": 1.2, "electron_masses_by_direction_mₑ": {"at 24° from [101]": 0.75, "at 15° from [10−1]": 1.4, "along b": 2.3}, "electron_density_of_states_mass_mₑ": 3.5, "effective_density_of_conduction_states_at_300_K_per_cm3": 1.7e+20, "conduction_bottom_at": "zone-boundary point k = (0.5, 0.5, −0.5)", "distance_to_the_next_conduction_band_eV": 0.2, "hole_mass_mₑ": 2.1, "hole_masses_by_direction_mₑ": {"at 7° from the normal to the bc plane": 1.5, "along b": 1.6, "at 7° from c": 7.5}, "hole_density_of_states_mass_mₑ": 3.2, "effective_density_of_valence_states_at_300_K_per_cm3": 1.4e+20, "valence_top_at": "near k = (0.17, 0, −0.15)", "distance_to_the_next_valence_band_eV": 0.17}, "structure": {"cell": {"a": 11.463, "b": 16.368, "c": 5.704, "beta": 108.71}, "sites": [["Ga", "8f", 0.2159, 0.1537, 0.4686], ["Ge", "4e", 0, 0.3415, 0.25], ["Se", "8f", 0.0753, 0.0806, 0.1472], ["Se", "8f", 0.117, 0.2673, 0.6209], ["Se", "8f", 0.1577, 0.4162, 0.1695]], "relaxed_in": "r²SCAN+rVV10", "starting_structure": "a calculated one from the Alexandria database"}, "ground_state": {"method": "r²SCAN+rVV10", "program": "dft", "energy_above_hull_meV_per_atom": 84, "magnetic_order": "none"}, "notes_on_the_results": {"notes": ["HSE06 puts the conduction bottom near k = (0.46, 0, −0.12), so the electrons' masses may differ from these.", "The remaining notes are on the crystal's structure and ground state.", "The crystal's relaxation moved far from the starting structure."]}, "run_times": {"this_property": ["r²SCAN+rVV10 single point with band energies, 5 runs (18 atoms, 24 k-points): from 16 s (bands at 42 k-points) to 54 s (bands at 265 k-points) on 16 vCPUs (AMD EPYC), summing to 3.5 min.", "r²SCAN+rVV10 single point with band energies, 2 runs (18 atoms, 24 k-points): 18 s (bands at 2 k-points) and 20 s (bands at 5 k-points) on 4 vCPUs (AMD EPYC).", "BoltzTraP2, band interpolation and Boltzmann transport (18 atoms, 7 bands, 546 irreducible k-points): 17 s on 4 vCPUs (AMD EPYC).", "Together these used 59 vCPU-minutes."]}}